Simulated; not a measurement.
{"series": "Si on As in GaAs", "what_changes": "the dopant's concentration, and with it the shape of its ordered array", "about": "These values are gathered from the members' own records, and the series may have further members that aren't given here. A pair of members is compared in the methods that have both. The methods disagree on it if two put it in opposite orders, each by more than any stated margin, and it's otherwise too close to tell if one is within that margin. Signs are counted likewise. A percentage is null where the mean size is within the margin. Agreement between methods doesn't show that they're right.", "quantities": [{"quantity": "free electrons for each dopant, with holes negative", "methods_and_checks": ["Plane-wave PAW calculations in VASP 6.6.1 (our patched build) of ordered supercells with the undoped lattice, on r²SCAN's structures (with rVV10 in a layered host), with no spin–orbit coupling. Our own script unfolds their bands onto the host's."], "members": [{"member": "1.56% of the As sites (3.4×10²⁰ cm⁻³)", "r²SCAN": -1.0, "TASK": -1.0, "LAK": -1.0}, {"member": "3.12% of the As sites (6.9×10²⁰ cm⁻³)", "HSE06": -1.0, "r²SCAN": -1.0, "TASK": -1.0, "LAK": -1.0}, {"member": "3.7% of the As sites (8.1×10²⁰ cm⁻³)", "HSE06": -1.0, "r²SCAN": -1.0, "TASK": -1.0, "LAK": -1.0}, {"member": "6.25% of the As sites (1.4×10²¹ cm⁻³)", "HSE06": -1.0, "r²SCAN": -1.0, "TASK": -1.0, "LAK": -1.0}], "agreement": {"margin": 0.15, "all methods": {"on_each_member's_sign": {"agree": 4, "disagree": 0}, "on_each_pair's_order": {"agree": 0, "disagree": 0, "too_close_to_tell": 6}}, "TASK against r²SCAN": {"on_each_member's_sign": {"agree": 4, "disagree": 0}, "on_each_pair's_order": {"agree": 0, "disagree": 0, "too_close_to_tell": 6}, "mean_difference": 0.0, "mean_absolute_difference_as_percent_of_the_mean_size": 0.0, "mean_absolute_difference_in_changes_between_members_as_percent_of_their_mean_size": null}, "LAK against r²SCAN": {"on_each_member's_sign": {"agree": 4, "disagree": 0}, "on_each_pair's_order": {"agree": 0, "disagree": 0, "too_close_to_tell": 6}, "mean_difference": 0.0, "mean_absolute_difference_as_percent_of_the_mean_size": 0.0, "mean_absolute_difference_in_changes_between_members_as_percent_of_their_mean_size": null}, "HSE06 against r²SCAN": {"on_each_member's_sign": {"agree": 3, "disagree": 0}, "on_each_pair's_order": {"agree": 0, "disagree": 0, "too_close_to_tell": 3}, "mean_difference": 0.0, "mean_absolute_difference_as_percent_of_the_mean_size": 0.0, "mean_absolute_difference_in_changes_between_members_as_percent_of_their_mean_size": null}}}, {"quantity": "the change in the gap between the host's band edges, at the undoped lattice, in eV", "methods_and_checks": ["Plane-wave PAW calculations in VASP 6.6.1 (our patched build) of ordered supercells with the undoped lattice, on r²SCAN's structures (with rVV10 in a layered host), with no spin–orbit coupling. Our own script unfolds their bands onto the host's. None of these functionals has the carriers' dynamical screening, which narrows a real doped crystal's gap, and only the hybrid has part of their exchange. The gap's narrowing by carriers missed our check: for Si in β-Ga₂O₃ and Zn in GaAs, HSE06 gave only about 12% of that inferred from measurements, and the meta-GGAs about 5%. For 11 isovalent dopants in tetrahedral hosts and In₂O₃, HSE06's change of gap, with the lattice free, always had the measured sign, and a median error of 0.02 eV, or 18% (15 to 34% in the meta-GGAs). It missed our check on the differences between one host's dopants. The array's shape matters. For 147 dopants in two shapes of cell, scaled to one concentration, r²SCAN's change of gap differed by a median of 0.012 eV (28% of it), and for one in ten by over 0.04 eV, or more than its own size. The edges are the host's own, at Γ and at Γ, and each is the mean of any states that the dopant splits, at one k-point of the cell. Its own states, a split-off one or another valley may lie further into the gap."], "members": [{"member": "1.56% of the As sites (3.4×10²⁰ cm⁻³)", "r²SCAN": -0.018, "TASK": -0.027, "LAK": -0.028}, {"member": "3.12% of the As sites (6.9×10²⁰ cm⁻³)", "HSE06": -0.035, "r²SCAN": -0.01, "TASK": -0.029, "LAK": -0.028}, {"member": "3.7% of the As sites (8.1×10²⁰ cm⁻³)", "HSE06": -0.07, "r²SCAN": -0.036, "TASK": -0.049, "LAK": -0.053}, {"member": "6.25% of the As sites (1.4×10²¹ cm⁻³)", "HSE06": -0.004, "r²SCAN": 0.022, "TASK": 0.019, "LAK": 0.001}], "agreement": {"margin": 0.01, "all methods": {"on_each_member's_sign": {"agree": 2, "disagree": 0, "too_close_to_tell": 2}, "on_each_pair's_order": {"agree": 5, "disagree": 0, "too_close_to_tell": 1}}, "TASK against r²SCAN": {"on_each_member's_sign": {"agree": 3, "disagree": 0, "too_close_to_tell": 1}, "on_each_pair's_order": {"agree": 5, "disagree": 0, "too_close_to_tell": 1}, "mean_difference": -0.011, "mean_absolute_difference_as_percent_of_the_mean_size": 51.2, "mean_absolute_difference_in_changes_between_members_as_percent_of_their_mean_size": 28.6}, "LAK against r²SCAN": {"on_each_member's_sign": {"agree": 2, "disagree": 0, "too_close_to_tell": 2}, "on_each_pair's_order": {"agree": 5, "disagree": 0, "too_close_to_tell": 1}, "mean_difference": -0.0165, "mean_absolute_difference_as_percent_of_the_mean_size": 76.7, "mean_absolute_difference_in_changes_between_members_as_percent_of_their_mean_size": 18.7}, "HSE06 against r²SCAN": {"on_each_member's_sign": {"agree": 1, "disagree": 0, "too_close_to_tell": 2}, "on_each_pair's_order": {"agree": 3, "disagree": 0}, "mean_difference": -0.0283, "mean_absolute_difference_as_percent_of_the_mean_size": 125.0, "mean_absolute_difference_in_changes_between_members_as_percent_of_their_mean_size": 15.5}}}, {"quantity": "the change in the gap once the lattice is free, in eV", "methods_and_checks": ["Plane-wave PAW calculations in VASP 6.6.1 (our patched build) of ordered supercells with the undoped lattice, on r²SCAN's structures (with rVV10 in a layered host), with no spin–orbit coupling. Our own script unfolds their bands onto the host's. None of these functionals has the carriers' dynamical screening, which narrows a real doped crystal's gap, and only the hybrid has part of their exchange. The gap's narrowing by carriers missed our check: for Si in β-Ga₂O₃ and Zn in GaAs, HSE06 gave only about 12% of that inferred from measurements, and the meta-GGAs about 5%. For 11 isovalent dopants in tetrahedral hosts and In₂O₃, HSE06's change of gap, with the lattice free, always had the measured sign, and a median error of 0.02 eV, or 18% (15 to 34% in the meta-GGAs). It missed our check on the differences between one host's dopants. The array's shape matters. For 147 dopants in two shapes of cell, scaled to one concentration, r²SCAN's change of gap differed by a median of 0.012 eV (28% of it), and for one in ten by over 0.04 eV, or more than its own size. The edges are the host's own, at Γ and at Γ, and each is the mean of any states that the dopant splits, at one k-point of the cell. Its own states, a split-off one or another valley may lie further into the gap. To that is added the undoped host's change of gap, in r²SCAN, under the strain that would free the doped cell."], "members": [{"member": "1.56% of the As sites (3.4×10²⁰ cm⁻³)", "r²SCAN": -0.014, "TASK": -0.023, "LAK": -0.024}, {"member": "3.12% of the As sites (6.9×10²⁰ cm⁻³)", "HSE06": -0.028, "r²SCAN": -0.003, "TASK": -0.022, "LAK": -0.021}, {"member": "3.7% of the As sites (8.1×10²⁰ cm⁻³)", "HSE06": -0.06, "r²SCAN": -0.026, "TASK": -0.039, "LAK": -0.043}, {"member": "6.25% of the As sites (1.4×10²¹ cm⁻³)", "HSE06": 0.013, "r²SCAN": 0.039, "TASK": 0.036, "LAK": 0.018}], "agreement": {"margin": 0.01, "all methods": {"on_each_member's_sign": {"agree": 3, "disagree": 0, "too_close_to_tell": 1}, "on_each_pair's_order": {"agree": 5, "disagree": 0, "too_close_to_tell": 1}}, "TASK against r²SCAN": {"on_each_member's_sign": {"agree": 3, "disagree": 0, "too_close_to_tell": 1}, "on_each_pair's_order": {"agree": 5, "disagree": 0, "too_close_to_tell": 1}, "mean_difference": -0.011, "mean_absolute_difference_as_percent_of_the_mean_size": 53.7, "mean_absolute_difference_in_changes_between_members_as_percent_of_their_mean_size": 25.2}, "LAK against r²SCAN": {"on_each_member's_sign": {"agree": 3, "disagree": 0, "too_close_to_tell": 1}, "on_each_pair's_order": {"agree": 5, "disagree": 0, "too_close_to_tell": 1}, "mean_difference": -0.0165, "mean_absolute_difference_as_percent_of_the_mean_size": 80.5, "mean_absolute_difference_in_changes_between_members_as_percent_of_their_mean_size": 16.5}, "HSE06 against r²SCAN": {"on_each_member's_sign": {"agree": 2, "disagree": 0, "too_close_to_tell": 1}, "on_each_pair's_order": {"agree": 3, "disagree": 0}, "mean_difference": -0.0283, "mean_absolute_difference_as_percent_of_the_mean_size": 125.0, "mean_absolute_difference_in_changes_between_members_as_percent_of_their_mean_size": 13.8}}}, {"quantity": "the Fermi level's depth into the valence band, in eV", "methods_and_checks": ["Plane-wave PAW calculations in VASP 6.6.1 (our patched build) of ordered supercells with the undoped lattice, on r²SCAN's structures (with rVV10 in a layered host), with no spin–orbit coupling. Our own script unfolds their bands onto the host's. The rise of the absorption edge, or of the Fermi level over the valence edge, missed our check: for 10 donors in oxides and GaN, HSE06's was always above the measured one, by a median of 0.24 eV, or 82%, and the meta-GGAs' by 0.23 to 0.29 eV. It had the right order in 39 of the 41 pairs of one lab's samples that differ by over 0.05 eV. Between two shapes of cell, for 120 donors and acceptors in r²SCAN, the dopant's effect on the Fermi level differed by a median of 0.006 eV (2% of its depth), and for one in ten by over 0.04 eV (9%). Its effect on the mass differed by under 4% of the mass for nine in ten."], "members": [{"member": "1.56% of the As sites (3.4×10²⁰ cm⁻³)", "r²SCAN": 0.14, "TASK": 0.147, "LAK": 0.137}, {"member": "3.12% of the As sites (6.9×10²⁰ cm⁻³)", "HSE06": 0.224, "r²SCAN": 0.217, "TASK": 0.228, "LAK": 0.213}, {"member": "3.7% of the As sites (8.1×10²⁰ cm⁻³)", "HSE06": 0.263, "r²SCAN": 0.249, "TASK": 0.261, "LAK": 0.245}, {"member": "6.25% of the As sites (1.4×10²¹ cm⁻³)", "HSE06": 0.332, "r²SCAN": 0.324, "TASK": 0.337, "LAK": 0.316}], "agreement": {"margin": 0.03, "all methods": {"on_each_member's_sign": {"agree": 4, "disagree": 0}, "on_each_pair's_order": {"agree": 6, "disagree": 0}}, "TASK against r²SCAN": {"on_each_member's_sign": {"agree": 4, "disagree": 0}, "on_each_pair's_order": {"agree": 6, "disagree": 0}, "mean_difference": 0.0108, "mean_absolute_difference_as_percent_of_the_mean_size": 4.6, "mean_absolute_difference_in_changes_between_members_as_percent_of_their_mean_size": 3.3}, "LAK against r²SCAN": {"on_each_member's_sign": {"agree": 4, "disagree": 0}, "on_each_pair's_order": {"agree": 6, "disagree": 0}, "mean_difference": -0.00475, "mean_absolute_difference_as_percent_of_the_mean_size": 2.0, "mean_absolute_difference_in_changes_between_members_as_percent_of_their_mean_size": 2.6}, "HSE06 against r²SCAN": {"on_each_member's_sign": {"agree": 3, "disagree": 0}, "on_each_pair's_order": {"agree": 3, "disagree": 0}, "mean_difference": 0.00967, "mean_absolute_difference_as_percent_of_the_mean_size": 3.7, "mean_absolute_difference_in_changes_between_members_as_percent_of_their_mean_size": 6.5}}}, {"quantity": "the holes' optical mass, in free electron masses", "methods_and_checks": ["Plane-wave PAW calculations in VASP 6.6.1 (our patched build) of ordered supercells with the undoped lattice, on r²SCAN's structures (with rVV10 in a layered host), with no spin–orbit coupling. Our own script unfolds their bands onto the host's. The masses missed our check against measured plasma energies: for 10 pairs of host and dopant, HSE06's median error was 32%, and the meta-GGAs' 19 to 34%. In HSE06, Mo in In₂O₃ got no mass, and counts as a miss. P in Ge was within 1%, Sn in In₂O₃ about 10% too light, C in GaAs 45% too heavy, and Nb in SrTiO₃ 65% too light. Two labs' masses for Al in ZnO themselves differ by a factor of 1.8. Between two shapes of cell, for 120 donors and acceptors in r²SCAN, the dopant's effect on the Fermi level differed by a median of 0.006 eV (2% of its depth), and for one in ten by over 0.04 eV (9%). Its effect on the mass differed by under 4% of the mass for nine in ten."], "members": [{"member": "1.56% of the As sites (3.4×10²⁰ cm⁻³)", "r²SCAN": 0.395, "TASK": 0.385, "LAK": 0.412}, {"member": "3.12% of the As sites (6.9×10²⁰ cm⁻³)", "HSE06": 0.392, "r²SCAN": 0.4, "TASK": 0.391, "LAK": 0.418}, {"member": "3.7% of the As sites (8.1×10²⁰ cm⁻³)", "HSE06": 0.396, "r²SCAN": 0.406, "TASK": 0.398, "LAK": 0.425}, {"member": "6.25% of the As sites (1.4×10²¹ cm⁻³)", "HSE06": 0.411, "r²SCAN": 0.422, "TASK": 0.411, "LAK": 0.439}], "agreement": {"margin": 0.03, "all methods": {"on_each_member's_sign": {"agree": 4, "disagree": 0}, "on_each_pair's_order": {"agree": 0, "disagree": 0, "too_close_to_tell": 6}}, "TASK against r²SCAN": {"on_each_member's_sign": {"agree": 4, "disagree": 0}, "on_each_pair's_order": {"agree": 0, "disagree": 0, "too_close_to_tell": 6}, "mean_difference": -0.0095, "mean_absolute_difference_as_percent_of_the_mean_size": 2.3, "mean_absolute_difference_in_changes_between_members_as_percent_of_their_mean_size": null}, "LAK against r²SCAN": {"on_each_member's_sign": {"agree": 4, "disagree": 0}, "on_each_pair's_order": {"agree": 0, "disagree": 0, "too_close_to_tell": 6}, "mean_difference": 0.0177, "mean_absolute_difference_as_percent_of_the_mean_size": 4.4, "mean_absolute_difference_in_changes_between_members_as_percent_of_their_mean_size": null}, "HSE06 against r²SCAN": {"on_each_member's_sign": {"agree": 3, "disagree": 0}, "on_each_pair's_order": {"agree": 0, "disagree": 0, "too_close_to_tell": 3}, "mean_difference": -0.00967, "mean_absolute_difference_as_percent_of_the_mean_size": 2.4, "mean_absolute_difference_in_changes_between_members_as_percent_of_their_mean_size": null}}}, {"quantity": "the holes' optical mass over that of the undoped host's rigid bands with as many, less one, in %", "methods_and_checks": ["Plane-wave PAW calculations in VASP 6.6.1 (our patched build) of ordered supercells with the undoped lattice, on r²SCAN's structures (with rVV10 in a layered host), with no spin–orbit coupling. Our own script unfolds their bands onto the host's. Between two shapes of cell, for 120 donors and acceptors in r²SCAN, the dopant's effect on the Fermi level differed by a median of 0.006 eV (2% of its depth), and for one in ten by over 0.04 eV (9%). Its effect on the mass differed by under 4% of the mass for nine in ten."], "members": [{"member": "1.56% of the As sites (3.4×10²⁰ cm⁻³)", "r²SCAN": 2.0, "TASK": 2.0, "LAK": 2.0}, {"member": "3.12% of the As sites (6.9×10²⁰ cm⁻³)", "HSE06": -1.0, "r²SCAN": 0.0, "TASK": -1.0, "LAK": 0.0}, {"member": "3.7% of the As sites (8.1×10²⁰ cm⁻³)", "HSE06": -1.0, "r²SCAN": 0.0, "TASK": 0.0, "LAK": 0.0}, {"member": "6.25% of the As sites (1.4×10²¹ cm⁻³)", "HSE06": -3.0, "r²SCAN": -2.0, "TASK": -2.0, "LAK": -2.0}], "agreement": {"margin": 8.0, "all methods": {"on_each_member's_sign": {"agree": 0, "disagree": 0, "too_close_to_tell": 4}, "on_each_pair's_order": {"agree": 0, "disagree": 0, "too_close_to_tell": 6}}, "TASK against r²SCAN": {"on_each_member's_sign": {"agree": 0, "disagree": 0, "too_close_to_tell": 4}, "on_each_pair's_order": {"agree": 0, "disagree": 0, "too_close_to_tell": 6}, "mean_difference": -0.25, "mean_absolute_difference_as_percent_of_the_mean_size": null, "mean_absolute_difference_in_changes_between_members_as_percent_of_their_mean_size": null}, "LAK against r²SCAN": {"on_each_member's_sign": {"agree": 0, "disagree": 0, "too_close_to_tell": 4}, "on_each_pair's_order": {"agree": 0, "disagree": 0, "too_close_to_tell": 6}, "mean_difference": 0.0, "mean_absolute_difference_as_percent_of_the_mean_size": null, "mean_absolute_difference_in_changes_between_members_as_percent_of_their_mean_size": null}, "HSE06 against r²SCAN": {"on_each_member's_sign": {"agree": 0, "disagree": 0, "too_close_to_tell": 3}, "on_each_pair's_order": {"agree": 0, "disagree": 0, "too_close_to_tell": 3}, "mean_difference": -1.0, "mean_absolute_difference_as_percent_of_the_mean_size": null, "mean_absolute_difference_in_changes_between_members_as_percent_of_their_mean_size": null}}}, {"quantity": "the rise of the vertical absorption edge with holes, at the undoped lattice, in eV", "methods_and_checks": ["Plane-wave PAW calculations in VASP 6.6.1 (our patched build) of ordered supercells with the undoped lattice, on r²SCAN's structures (with rVV10 in a layered host), with no spin–orbit coupling. Our own script unfolds their bands onto the host's. None of these functionals has the carriers' dynamical screening, which narrows a real doped crystal's gap, and only the hybrid has part of their exchange. The rise of the absorption edge, or of the Fermi level over the valence edge, missed our check: for 10 donors in oxides and GaN, HSE06's was always above the measured one, by a median of 0.24 eV, or 82%, and the meta-GGAs' by 0.23 to 0.29 eV. It had the right order in 39 of the 41 pairs of one lab's samples that differ by over 0.05 eV."], "members": [{"member": "1.56% of the As sites (3.4×10²⁰ cm⁻³)", "r²SCAN": 0.241, "TASK": 0.232, "LAK": 0.22}, {"member": "3.12% of the As sites (6.9×10²⁰ cm⁻³)", "HSE06": 0.37, "r²SCAN": 0.39, "TASK": 0.372, "LAK": 0.356}, {"member": "3.7% of the As sites (8.1×10²⁰ cm⁻³)", "HSE06": 0.396, "r²SCAN": 0.419, "TASK": 0.406, "LAK": 0.382}, {"member": "6.25% of the As sites (1.4×10²¹ cm⁻³)", "HSE06": 0.605, "r²SCAN": 0.624, "TASK": 0.618, "LAK": 0.576}], "agreement": {"margin": 0.03, "all methods": {"on_each_member's_sign": {"agree": 4, "disagree": 0}, "on_each_pair's_order": {"agree": 5, "disagree": 0, "too_close_to_tell": 1}}, "TASK against r²SCAN": {"on_each_member's_sign": {"agree": 4, "disagree": 0}, "on_each_pair's_order": {"agree": 5, "disagree": 0, "too_close_to_tell": 1}, "mean_difference": -0.0115, "mean_absolute_difference_as_percent_of_the_mean_size": 2.7, "mean_absolute_difference_in_changes_between_members_as_percent_of_their_mean_size": 3.4}, "LAK against r²SCAN": {"on_each_member's_sign": {"agree": 4, "disagree": 0}, "on_each_pair's_order": {"agree": 5, "disagree": 0, "too_close_to_tell": 1}, "mean_difference": -0.035, "mean_absolute_difference_as_percent_of_the_mean_size": 8.4, "mean_absolute_difference_in_changes_between_members_as_percent_of_their_mean_size": 7.1}, "HSE06 against r²SCAN": {"on_each_member's_sign": {"agree": 3, "disagree": 0}, "on_each_pair's_order": {"agree": 2, "disagree": 0, "too_close_to_tell": 1}, "mean_difference": -0.0207, "mean_absolute_difference_as_percent_of_the_mean_size": 4.3, "mean_absolute_difference_in_changes_between_members_as_percent_of_their_mean_size": 1.7}}}, {"quantity": "the lattice's mean linear strain over the dopants' density, in Å³", "methods_and_checks": ["r²SCAN in VASP 6.6.1 (our patched build): the stress of an ordered supercell, relaxed at the undoped lattice, over the host's stiffness. Against measured lattices, for 17 dopants in Si, Ge, diamond, GaAs, GaSb and two oxides, the median error in the strain over the dopants' density was 0.25 Å³, or 9%, with every sign right, which passed our check. In those oxides, Nb's in SrTiO₃ was 1% too large, and Sn's in In₂O₃ 37% too small. It has no layered host."], "members": [{"member": "1.56% of the As sites (3.4×10²⁰ cm⁻³)", "r²SCAN": -0.51}, {"member": "3.12% of the As sites (6.9×10²⁰ cm⁻³)", "r²SCAN": -0.47}, {"member": "3.7% of the As sites (8.1×10²⁰ cm⁻³)", "r²SCAN": -0.5}, {"member": "6.25% of the As sites (1.4×10²¹ cm⁻³)", "r²SCAN": -0.51}]}]}